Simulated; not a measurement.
{"formula": "Tl2ZrI2Cl4", "space_group": "C2/m", "property": "relaxed structure and formation energy", "method": {"name": "r²SCAN+rVV10", "program": "our DFT code"}, "notes": ["A learned potential took the relaxation's first steps, and DFT finished it. No distortion of lower symmetry was looked for, except any that an order of spins or orbitals brings, so the crystal may be unstable against one.", "The values with spin–orbit coupling rest on a further run, with no atom moved. All the others leave it out. In our tests on six compounds, our DFT code and VASP differed by 0.01 eV per atom on average in the coupling's effect on the formation energy.", "The hull is built from a list of measured and predicted phases of these elements, in the same method. Most of those were relaxed by a learned potential and then loosely by DFT, which in a few left the potential's cell as it was.", "In our tests the cohesive energies of 22 transition metals missed by 0.4 eV per atom on average, and a compound carries its elements' errors in proportion.", "Without spin–orbit coupling, which lowers free atoms of Tl, Pb, Bi and Po, the cohesive energy is too high.", "Our list of phases has no other structure of this formula, so none was compared.", "The gap of a halide in r²SCAN+rVV10 is typically 25 to 35% too narrow, by our tests.", "With spin–orbit coupling a gap in r²SCAN+rVV10 is usually too narrow, so it needn't be nearer the real one than the gap without."], "structure": {"cell": {"a": 13.328, "b": 7.09, "c": 7.229, "beta": 123.53}, "sites": [["Tl", "4i", 0.2483, 0, 0.8036], ["Zr", "2a", 0, 0, 0], ["I", "4i", 0.2569, 0, 0.3258], ["Cl", "8j", 0.0285, 0.2434, 0.7913]], "relaxed_in": "r²SCAN+rVV10", "before_relaxation": {"source": "a calculated one from the Alexandria database", "space_group": "C2/m", "cell": {"a": 13.608, "b": 7.315, "c": 7.469, "beta": 121.21}, "sites": [["Tl", "4i", 0.2547, 0, 0.8122], ["Zr", "2a", 0, 0, 0], ["I", "4i", 0.2447, 0, 0.3204], ["Cl", "8j", 0.0378, 0.2383, 0.8078]]}}, "values": {"formation_energy_eV_per_atom": -1.522, "energy_above_hull_meV_per_atom": 10, "cohesive_energy_eV_per_atom": 3.62, "band_gap_eV": 2.65, "gap_is_direct": false, "least_direct_gap_eV": 2.86, "density_g_per_cm3": 5.22, "volume_Å3_per_atom": 31.63, "magnetic_order": "none", "formation_energy_with_spin_orbit_eV_per_atom": -1.477, "band_gap_with_spin_orbit_eV": 2.48, "least_direct_gap_with_spin_orbit_eV": 2.69, "dimensions_of_bonding": 3, "is_polar": false, "nearest_neighbours_Å": {"Zr–Cl": 2.46, "Zr–I": 2.89, "Tl–Cl": 3.33}, "neighbours": {"Tl": "4 Cl (2 at 3.33 and 2 at 3.36 Å) and 4 I (1 at 3.52, 2 at 3.66 and 1 at 3.71 Å)", "Zr": "4 Cl at 2.46 Å and 2 I at 2.89 Å [ZrCl₄I₂ octahedron]", "I": "1 Zr at 2.89 Å and 4 Tl (1 at 3.52, 2 at 3.66 and 1 at 3.71 Å)", "Cl": "1 Zr at 2.46 Å and 2 Tl at 3.33 and 3.36 Å"}, "lowest_mixture_of_other_formulas": [{"formula": "Tl2ZrCl6", "space_group": "P2_1/c", "share_of_atoms": 0.667, "formation_energy_eV_per_atom": -1.823, "structure_is_from": "Alexandria"}, {"formula": "Tl2ZrI6", "space_group": "P2_1/c", "share_of_atoms": 0.333, "formation_energy_eV_per_atom": -0.948, "structure_is_from": "Alexandria"}], "energy_above_that_mixture_meV_per_atom": 10}, "notes_on_the_results": {"notes": ["Through its 4 I and 4 Cl, Tl shares faces with 2 Tl and 1 Zr, edges with 2 Tl and 2 Zr, and corners with 4 Tl and 1 Zr. Through its 2 I and 4 Cl, Zr shares faces with 2 Tl, edges with 4 Tl, and corners with 2 Tl.", "The formation energy is relative to hcp Tl, ω-Zr (lower in r²SCAN+rVV10 than its usual form), solid I₂ and Cl₂ molecules.", "No moments survive from a start with parallel spins.", "The band gap is indirect, from the zone-boundary point k = (1, 0, −0.5) to Γ. The least direct gap lies at the zone-boundary point k = (1, 0, −0.5). Here k is in the reciprocal axes of the conventional cell."], "on_the_method": {"known_error": "On compounds with a large volume per atom in our tests, it missed measured formation enthalpies by 0.06 eV per atom and volumes by 1.7% on average. Its competing phases and elements may have used any of our builds. Put on one zero, their energies agreed within 0.13 meV per atom in nine of ten, but about one magnetic run in fifty ended in another state."}}, "run_times": {"relaxation_and_ground_state": ["The learned potential PET-MAD, first guess at the structure, which DFT may not use (9 atoms): 12 s on 4 vCPUs (AMD EPYC).", "Our DFT code, r²SCAN+rVV10 single point, 2 runs (9 atoms): 14 s (3×3×3 k-mesh) and 23 s (36 k-points, spin-polarised) on 4 vCPUs (Intel Xeon).", "Our DFT code, r²SCAN+rVV10 relaxation, 2 runs (9 atoms): 6 s (135 k-points, 4 steps) and 17 s (36 k-points, 8 steps) on 16 vCPUs.", "Our DFT code, r²SCAN+rVV10 single point with band energies (9 atoms, 32 k-points, bands at 89 k-points): 12 s on 16 vCPUs (Intel Xeon).", "Our DFT code, r²SCAN+rVV10 single point with band energies, 2 runs (9 atoms, 32 k-points): 23 s (bands at 34 k-points) and 30 s (bands at 46 k-points) on 4 vCPUs (Intel Xeon).", "Our DFT code, r²SCAN+rVV10+SOC single point with band energies, 2 runs (9 atoms, 3×3×3 k-mesh): 4 s (with a search for the band edges over many further k-points) and 15 s (bands at 12 k-points) on 16 vCPUs.", "Together these used 21 vCPU-minutes."]}}